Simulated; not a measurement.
{"formula": "Y5Ag4Al", "space_group": "P4/mmm", "property": "plasma frequency and Fermi velocity", "method": {"name": "r²SCAN", "program": "The DFT code and BoltzTraP2 26.3.1", "known_error": "In our tests on 28 metals, its plasma frequencies missed the measured ones by 13% in the median and were mostly too high, most of all in the magnets Fe and FeSn, at 1.7 and 2.6 times the measured."}, "notes": ["BoltzTraP2 interpolated the bands from 570 irreducible k-points. The sums over the Fermi surface are at 300 K, without spin–orbit coupling. The plasma frequency is Drude's, unscreened. All electrons are taken to have one mean free path λ, which isn't calculated. Correlations that make electrons heavier are left out."], "values": {"plasma_frequency_eV": 3.62, "rms_fermi_velocity_1e5_m_per_s": 4.7, "resistivity_times_mean_free_path_1e-16_ohm_m2": 18.7, "lowest_plasma_frequency_eV": 2.47, "highest_plasma_frequency_eV": 4.08, "resistivity_times_mean_free_path_along_best_axis_1e-16_ohm_m2": 15.3, "resistivity_times_mean_free_path_along_worst_axis_1e-16_ohm_m2": 33.5}, "structure": {"cell": {"a": 3.61, "c": 18.241}, "sites": [["Y", "1a", 0, 0, 0], ["Y", "2g", 0, 0, 0.1999], ["Y", "2g", 0, 0, 0.4001], ["Ag", "2h", 0.5, 0.5, 0.0985], ["Ag", "2h", 0.5, 0.5, 0.3019], ["Al", "1d", 0.5, 0.5, 0.5]], "relaxed_in": "r²SCAN", "starting_structure": "a calculated one from the Alexandria database"}, "ground_state": {"method": "r²SCAN", "program": "dft", "energy_above_hull_meV_per_atom": 3, "magnetic_order": "none"}, "notes_on_the_results": {"notes": ["The plasma frequency is 4.08 eV in the ab plane and 2.47 along c, with a root mean square of 3.62. On their own k-mesh, these sums have 0.54 states per eV and atom at the Fermi level.", "The resistivity times λ is 15.3 × 10⁻¹⁶ Ω m² in the ab plane and 33.5 along c, with a harmonic mean of 18.7."]}, "run_times": {"this_property": ["r²SCAN single point with band energies (10 atoms, 256 k-points, bands at 45 k-points): 18 s on 4 vCPUs (AMD EPYC).", "r²SCAN single point with band energies, 6 runs (10 atoms, 256 k-points): from 10 s (bands at 108 k-points) to 19 s (bands at 320 k-points) on 16 vCPUs (AMD EPYC), summing to 93 s.", "BoltzTraP2, band interpolation and Boltzmann transport, 4 runs (10 atoms, 9 bands): from 4 s (45 irreducible k-points) to 10 s (570 irreducible k-points) on 4 vCPUs (AMD EPYC), summing to 25 s.", "Together these used 28 vCPU-minutes."]}}